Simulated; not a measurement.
{"formula": "Nb3Au", "space_group": "Pm-3n", "property": "magnetic ordering temperature, exchange couplings and magnons", "method": {"name": "r²SCAN linear response, with a classical Monte Carlo", "program": "The DFT code and UppASD 6.0.2"}, "notes": ["The spins are turned slightly, with all the electrons free to relax, and the energy is mapped on E = −Σ J e·e over pairs of unit vectors, so a positive J favours parallel spins.", "The Curie–Weiss temperature is much rougher than an ordering temperature, and can have the wrong sign where couplings compete.", "A coupling's neighbours are the number of such pairs that an atom of its first site has, on average.", "The values leave out spin–orbit coupling."], "caution": "Some of these results are doubtful; see the notes after them.", "structure": {"cell": {"a": 5.218}, "sites": [["Nb", "6c", 0.25, 0, 0.5], ["Au", "2a", 0, 0, 0]], "relaxed_in": "r²SCAN", "starting_structure": "a measured one from the Crystallography Open Database"}, "values": {"curie_temperature_K": 29, "mean_field_temperature_K": 32, "curie_weiss_temperature_K": 32, "model_keeps_the_order": true, "magnon_bandwidth_meV": 113, "spin_wave_stiffness_meV_Å2": 439, "exchange_stiffness_pJ_per_m": 1.7, "mean_spins_with_what_they_induce_μB": {"Nb": 0.23}, "chief_couplings": [{"pair": "Nb–Nb", "distance_Å": 2.61, "neighbours": 2, "J_meV": -0.7}, {"pair": "Nb–Nb", "distance_Å": 3.2, "neighbours": 8, "J_meV": 0.18}, {"pair": "Nb–Nb", "distance_Å": 4.88, "neighbours": 16, "J_meV": 0.1}, {"pair": "Nb–Nb", "distance_Å": 5.22, "neighbours": 6, "J_meV": 0.23}, {"pair": "Nb–Nb", "distance_Å": 5.83, "neighbours": 4, "J_meV": 0.57}, {"pair": "Nb–Nb", "distance_Å": 5.83, "neighbours": 4, "J_meV": -0.03}, {"pair": "Nb–Nb", "distance_Å": 6.12, "neighbours": 8, "J_meV": 0.23}, {"pair": "Nb–Nb", "distance_Å": 7.83, "neighbours": 2, "J_meV": 0.25}, {"pair": "Nb–Nb", "distance_Å": 7.83, "neighbours": 8, "J_meV": -0.02}]}, "ground_state": {"method": "r²SCAN", "program": "dft", "energy_above_hull_meV_per_atom": 6, "magnetic_order": "ferromagnetic", "kind_of_order_is_decided_in_this_method": false}, "notes_on_the_results": {"notes": ["No d or f shell in it has a moment of over 0.25 μB, so the model takes the atoms with the largest moments for its spins. Such moments needn't act as rigid spins, so its temperatures may be far off.", "In this calculation it is a metal.", "All of one atom's couplings add up to: Nb +8.20 meV. The model fades them out between 12 and 24 Å, and each sum is of the faded ones, though the chief couplings are given whole.", "In the model this order is stable against every small turn, so no spiral, canting or other order lies lower.", "Moments this small change their size as they turn, which the model leaves out, so the temperatures may be wrong by a factor of two or more. Couplings that oppose this order cancel 40% of those that favour it. The Monte Carlo's figure is sensitive to errors in that share.", "The magnons are from linear spin-wave theory without anisotropy. The higher magnons would be broadened by the electrons' spin flips. The model holds these small moments at a fixed size, so its magnons may be far off.", "The response is on a k-mesh of 686 points, with a smearing of 0.1 eV.", "A metal's distant couplings converge slowly. In our test on 142 metals of up to 16 atoms, by the force theorem, a k-mesh 1.5 times as fine, with the couplings faded out by 36 Å, changed the mean-field temperature by a median 1%. It changed those stiffnesses and magnon speeds that we would give as values by a median 3%, and one in ten by over 14%, and it reversed the order's stability against small turns in 9 of the metals.", "The remaining notes are on the crystal's structure and ground state.", "The magnetic order is undecided, since the lowest states are too close to rank with confidence. DFT often gives a metal weak moments that the real one lacks, so this one's may not be real."]}, "run_times": {"this_property": ["r²SCAN single point (8 atoms, 5×5×5 k-mesh, spin-polarised, light settings): 11 s on 4 vCPUs (Intel Xeon).", "r²SCAN single point with exchange couplings (8 atoms, 686 k-points, spin-polarised): 4.8 min on 16 vCPUs (Intel Xeon).", "UppASD, classical Heisenberg Monte Carlo temperature scan with the model's ground state and spin waves (6 spins and 7,362 couplings per cell, supercells of some thousands of spins): 6.7 min on 4 vCPUs (AMD EPYC).", "Together these used 1.7 vCPU-hours."]}}